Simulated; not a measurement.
{"formula": "GdIrGe2", "space_group": "Immm", "property": "magnetic ground state among collinear orders", "method": {"name": "r²SCAN", "program": "dft", "known_error": "On compounds whose moments are Gd's in our tests, it told rightly whether a magnet has a net moment or is an antiferromagnet in 74 of 88, and gave a net moment to 14 of the 68 antiferromagnets. Its competing phases and elements may have used any of our builds. Put on one zero, their energies agreed within 0.13 meV per atom in nine of ten, but about one magnetic run in fifty ended in another state."}, "notes": ["The moments are spins alone, and a site's is that within a sphere whose radius is about 0.4 of its atom's shortest bond.", "A label such as Gd1 counts that element's sites, in the structure's order.", "The values with spin–orbit coupling rest on a further run, with no atom moved and the spins started along c. All the others leave it out.", "r²SCAN can choose the wrong magnetic order in a metal."], "caution": "Some of these results are doubtful; see the notes after them.", "structure": {"cell": {"a": 4.301, "b": 8.872, "c": 16.082}, "sites": [["Gd", "4g", 0, 0.2395, 0], ["Gd", "4i", 0, 0, 0.2062], ["Ir", "8l", 0, 0.2481, 0.3542], ["Ge", "4i", 0, 0, 0.4223], ["Ge", "4j", 0.5, 0, 0.077], ["Ge", "8l", 0, 0.3459, 0.2001]], "relaxed_in": "r²SCAN", "starting_structure": "a calculated one from the Open Quantum Materials Database"}, "values": {"magnetic_order": "antiferromagnetic", "kind_of_order_is_decided_in_this_method": false, "net_moment_μB_per_formula_unit": 0.0, "site_moments_μB": {"Gd1": [7.09, -7.09], "Gd2": [7.04, -7.04]}, "with_spin_orbit": {"sizes_of_spin_moments_μB": {"Gd": 7.04}}, "without_it_on_the_same_k_points": {"sizes_of_spin_moments_μB": {"Gd": 7.07}}, "list_of_orders": [{"order": "the ground state's order (spins opposed in half of the Gd1–Gd2 pairs at 3.95 Å, all of the Gd1–Gd1 pairs at 4.26 Å, none at 4.30 Å, all at 4.61 Å and all of the Gd2–Gd2 pairs at 5.12 Å)", "energy_meV_per_magnetic_atom": -7.1}, {"order": "spins opposed in none of the Gd1–Gd2 pairs at 3.95 Å, none of the Gd1–Gd1 pairs at 4.26 Å, all at 4.30 Å, all at 4.61 Å and half of the Gd2–Gd2 pairs at 5.12 Å", "energy_meV_per_magnetic_atom": -7.1}, {"order": "spins opposed in all of the Gd1–Gd2 pairs at 3.95 Å, none of the Gd1–Gd1 pairs at 4.26 Å, none at 4.30 Å, all at 4.61 Å and half of the Gd2–Gd2 pairs at 5.12 Å", "energy_meV_per_magnetic_atom": -6.5}, {"order": "parallel spins", "energy_meV_per_magnetic_atom": 0}]}, "ground_state": {"method": "r²SCAN", "program": "dft", "energy_above_hull_meV_per_atom": 0}, "notes_on_the_results": {"notes": ["By their coarse meshes of k-points, the list's energies can be several meV off.", "The magnetic order is undecided, since the lowest states are too close to rank with confidence. One of them has a net moment of 3.5 μB per formula unit, and the values are for another. Spins are opposed in half of the Gd1–Gd2 pairs at 3.94 Å and in all of the Gd1–Gd1 pairs at 4.25 Å. The spins form alternating (011) layers, 3.5 to 4.3 Å apart.", "This is the lowest state found from 18 collinear starts. The list's distances and energies, per Gd, are from rougher runs with fewer k-points, on the structure relaxed from parallel spins. With the two compared states relaxed and with the full k-points, this state lies 6.5 meV per Gd below parallel spins. The list leaves out further states, from −6.4 up."]}}